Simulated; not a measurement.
{"formula": "Sc2MnCo5B2", "space_group": "P4/mbm", "property": "orbital make-up of the electronic states", "method": {"name": "r²SCAN, with Löwdin's projections of the states", "program": "our DFT code", "known_error": "In our tests on 61 crystals, our DFT code and VASP agreed within 0.05 eV on a centre and 1 point on a share nine times in ten, but another choice of orbitals often changes a share by 10 to 60% of itself, and typically moves a centre by 0.1 eV, or by 0.3 for an early metal's d and 0.7 for a metal's p."}, "notes": ["Our DFT code projects the states on free atoms' orbitals, made orthogonal by Löwdin's method, and our own script averages over energy, so counts and shares are approximate.", "A shell's centre is the mean energy of the middle 80% of its filled states, over all its element's atoms, and its marks are the means around their 10% and 90% points. Its count includes its share of the bonds, so a formally empty shell has one too.", "Energies are from the Fermi level, and states are counted down to −12 eV, or −17 for Sc 3d and B 2p. A shell may have gaps between its marks, so its centre is a mean and needn't be a level. Weight in a distant band can pull a mark far out, and the centre too.", "Densities of states are of both spins, and are converged to about 5%, except beside narrow peaks and in dips. Those at the Fermi level are averaged over about 0.1 eV, so beside a steep edge they take in its tail.", "The rest of the states lies in shells that aren't named, such as most elements' outer s, or in no orbital, as between the atoms. Most metals' empty p shells aren't projected on, so their neighbours' counts and shares take in part of that weight.", "The d shell of Sc is wide enough to take in part of the neighbours' states, so its weight in the filled states and at the Fermi level can be too high.", "The remaining notes are on the crystal's structure and ground state.", "r²SCAN puts the magnetic metals Cr, Fe and Co too low in energy beside many of their compounds, so one that has been made can seem unstable, most of all where that element is among its competing phases.", "r²SCAN can give a metal moments that are too large, or that the real one lacks, and can choose the wrong order."], "caution": "The crystal's structure or ground state is in some doubt; see the notes after the results.", "values": {"filled_shells": {"Sc 3d": {"electrons_per_atom": 2.0, "centre_eV": -2.35, "lower_mark_eV": -5.6, "upper_mark_eV": -0.6}, "Mn 3d": {"electrons_per_atom": 5.7, "centre_eV": -2.29, "lower_mark_eV": -3.8, "upper_mark_eV": -0.8}, "Co 3d": {"electrons_per_atom": 7.9, "centre_eV": -1.98, "lower_mark_eV": -4.0, "upper_mark_eV": -0.7}, "B 2p": {"electrons_per_atom": 2.8, "centre_eV": -3.92, "lower_mark_eV": -6.1, "upper_mark_eV": -1.2}}, "states_at_the_fermi_level_per_eV_per_atom": 0.33, "mean_states_per_eV_per_atom_in_ranges_from_the_fermi_level": {"−1.5 to 0 eV": 1.36, "−0.3 to 0 eV": 0.45, "0 to 0.3 eV": 0.32, "0 to 1.5 eV": 0.43}, "shares_at_the_fermi_level_percent": {"Co 3d": 50, "Sc 3d": 14, "Mn 3d": 9, "B 2p": 9, "the rest": 19}, "states_at_the_fermi_level_per_eV_per_atom_of_its_element": {"Sc 3d": 0.22, "Mn 3d": 0.29, "Co 3d": 0.33, "B 2p": 0.14}}, "structure": {"cell": {"a": 8.73, "c": 2.945}, "sites": [["Sc", "4g", 0.1761, 0.6761, 0], ["Mn", "2a", 0, 0, 0], ["Co", "2c", 0, 0.5, 0.5], ["Co", "8j", 0.0684, 0.2227, 0.5], ["B", "4g", 0.3796, 0.8796, 0]], "relaxed_in": "r²SCAN", "starting_structure": "a guess, made by putting other elements into another crystal's structure, and relaxing or resizing it with learned potentials"}, "ground_state": {"method": "r²SCAN", "program": "our DFT code", "energy_above_hull_meV_per_atom": 11, "magnetic_order": "antiferromagnetic", "kind_of_order_is_decided_in_this_method": false}, "notes_on_the_results": {"notes": ["Within 1.5 eV of the Fermi level the density of states, per eV and atom and averaged over about 0.1 eV, is highest (2.27) at −1.15 eV. It stays above half of that from −2.48 to −0.63 eV, which reaches beyond those 1.5 eV. Within 1.5 eV of the Fermi level it is lowest (0.22) at +0.35 eV.", "The remaining notes are on the crystal's structure and ground state.", "The magnetic order is undecided, since the lowest states are too close to rank with confidence.", "In its magnetic order, a distortion strains the crystal by up to 0.2%, which is averaged out in the structure that is given."]}, "run_times": {"this_property": ["Our DFT code, r²SCAN single point with density of states (20 atoms, 192 k-points, 1,408-point k-mesh for the density of states, spin-polarised): 2.5 min on 16 vCPUs (AMD EPYC)."]}}